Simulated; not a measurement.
{"formula": "CuGaSnSe4", "space_group": "I-4", "property": "band gap", "method": {"name": "HSE06, without phonons or spin–orbit coupling, but for the values that name the coupling", "program": "dft", "known_error": "In our tests on 80 compounds of Cu or Ag, HSE06 missed the measured gap by 0.35 eV on average, and was usually too narrow."}, "notes": ["The change that spin–orbit coupling makes to the gap is from HSE06 made self-consistent with it."], "values": {"band_gap_eV": 1.41, "gap_type": "direct", "valence_top_at": "Γ", "conduction_bottom_at": "Γ", "least_direct_gap_eV": 1.41, "band_gap_with_spin_orbit_eV": 1.31, "least_direct_gap_with_spin_orbit_eV": 1.31}, "measured": ["Measured on CuGaSnSe4 (tetragonal): band gap 1.42 eV."], "structure": {"cell": {"a": 5.562, "c": 11.108}, "sites": [["Cu", "2a", 0, 0, 0], ["Ga", "2b", 0, 0, 0.5], ["Sn", "2c", 0, 0.5, 0.25], ["Se", "8g", 0.2249, 0.2737, 0.8746]], "relaxed_in": "r²SCAN+rVV10", "starting_structure": "a calculated one from the Materials Project"}, "ground_state": {"method": "r²SCAN+rVV10", "program": "dft", "energy_above_hull_meV_per_atom": 12, "band_gap_eV": 0.78, "band_gap_with_spin_orbit_eV": 0.71, "magnetic_order": "none"}, "run_times": {"this_property": ["HSE06 single point with band energies (7 atoms, 5×5×5 k-mesh, bands at 4 k-points): 48 s on 16 vCPUs (AMD EPYC).", "HSE06 single point (7 atoms, 3×3×3 k-mesh): 8 s on 16 vCPUs (AMD EPYC).", "HSE06+SOC single point (7 atoms, 3×3×3 k-mesh): 48 s on 16 vCPUs (AMD EPYC).", "Together these used 28 vCPU-minutes."]}}